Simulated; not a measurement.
{"formula": "Zr3Pd4Bi4", "space_group": "Pm", "property": "orbital make-up of the electronic states", "method": {"name": "r²SCAN, with Löwdin's projections of the states", "program": "our DFT code", "known_error": "In our tests on 61 crystals, our DFT code and VASP agreed within 0.05 eV on a centre and 1 point on a share nine times in ten, but another choice of orbitals often changes a share by 10 to 60% of itself, and typically moves a centre by 0.1 eV, or by 0.3 for an early metal's d and 0.7 for a metal's p."}, "notes": ["Our DFT code projects the states on free atoms' orbitals, made orthogonal by Löwdin's method, and our own script averages over energy, so counts and shares are approximate.", "A shell's centre is the mean energy of the middle 80% of its filled states, over all its element's atoms, and its marks are the means around their 10% and 90% points. Its count includes its share of the bonds, so a formally empty shell has one too.", "Energies are from the Fermi level, and states are counted down to −12 eV, or −17 for Zr 4d, Bi 6s and Bi 6p. A shell may have gaps between its marks, so its centre is a mean and needn't be a level. Weight in a distant band can pull a mark far out, and the centre too.", "Densities of states are of both spins, and are converged to about 5%, except beside narrow peaks and in dips. Those at the Fermi level are averaged over about 0.1 eV, so beside a steep edge they take in its tail.", "The rest of the states lies in shells that aren't named, such as most elements' outer s, or in no orbital, as between the atoms. Most metals' empty p shells aren't projected on, so their neighbours' counts and shares take in part of that weight.", "These states are calculated without spin–orbit coupling, which would split Bi 6p."], "structure": {"cell": {"a": 7.074, "b": 4.461, "c": 7.914, "beta": 91.9}, "sites": [["Zr", "1a", 0, 0, 0], ["Zr", "1a", 0.4679, 0, 0.013], ["Zr", "1b", 0.5187, 0.5, 0.4582], ["Pd", "1a", 0.3737, 0, 0.6662], ["Pd", "1a", 0.7897, 0, 0.3325], ["Pd", "1b", 0.3018, 0.5, 0.1467], ["Pd", "1b", 0.5823, 0.5, 0.8116], ["Bi", "1a", 0.2011, 0, 0.3454], ["Bi", "1a", 0.7723, 0, 0.6699], ["Bi", "1b", 0.1829, 0.5, 0.7984], ["Bi", "1b", 0.7529, 0.5, 0.1411]], "relaxed_in": "r²SCAN", "starting_structure": "a calculated one from the Open Quantum Materials Database"}, "values": {"filled_shells": {"Zr 4d": {"electrons_per_atom": 3.0, "centre_eV": -2.34, "lower_mark_eV": -5.8, "upper_mark_eV": -0.4}, "Pd 4d": {"electrons_per_atom": 9.3, "centre_eV": -3.45, "lower_mark_eV": -4.7, "upper_mark_eV": -1.8}, "Bi 6s": {"electrons_per_atom": 1.7, "centre_eV": -11.42, "lower_mark_eV": -12.1, "upper_mark_eV": -6.8}, "Bi 6p": {"electrons_per_atom": 3.5, "centre_eV": -3.16, "lower_mark_eV": -5.3, "upper_mark_eV": -0.8}}, "states_at_the_fermi_level_per_eV_per_atom": 0.3, "mean_states_per_eV_per_atom_in_ranges_from_the_fermi_level": {"−1.5 to 0 eV": 0.63, "−0.3 to 0 eV": 0.35, "0 to 0.3 eV": 0.29, "0 to 1.5 eV": 0.58}, "shares_at_the_fermi_level_percent": {"Zr 4d": 52, "Bi 6p": 21, "Pd 4d": 20, "Bi 6s": 2, "the rest": 6}, "states_at_the_fermi_level_per_eV_per_atom_of_its_element": {"Zr 4d": 0.58, "Pd 4d": 0.17, "Bi 6s": 0.014, "Bi 6p": 0.17}}, "ground_state": {"method": "r²SCAN", "program": "our DFT code", "energy_above_hull_meV_per_atom": 110, "magnetic_order": "none"}, "notes_on_the_results": {"notes": ["Within 1.5 eV of the Fermi level the density of states, per eV and atom and averaged over about 0.1 eV, is highest (1.04) at the upper end of that range. Within 1.5 eV of the Fermi level it is lowest (0.27) at +0.15 eV.", "The remaining notes are on the crystal's structure and ground state.", "The crystal lies 110 meV per atom above another structure of this formula, one from OQMD in space group I-42m."]}, "run_times": {"this_property": ["Our DFT code, r²SCAN single point with density of states (11 atoms, 200 k-points, 1,350-point k-mesh for the density of states): 3.2 min on 16 vCPUs (Intel Xeon)."]}}